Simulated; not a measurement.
{"formula": "Ti4GaSiN2", "space_group": "P-6m2", "property": "plasma frequency and Fermi velocity", "method": {"name": "r²SCAN", "program": "The DFT code and BoltzTraP2 26.3.1", "known_error": "In our tests on 28 metals, its plasma frequencies missed the measured ones by 13% in the median and were mostly too high, most of all in the magnets Fe and FeSn, at 1.7 and 2.6 times the measured."}, "notes": ["BoltzTraP2 interpolated the bands from 384 irreducible k-points. The sums over the Fermi surface are at 300 K, without spin–orbit coupling. The plasma frequency is Drude's, unscreened. All electrons are taken to have one mean free path λ, which isn't calculated. Correlations that make electrons heavier are left out."], "structure": {"cell": {"a": 2.991, "c": 12.993}, "sites": [["Ti", "2g", 0, 0, 0.3459], ["Ti", "2h", "1/3", "2/3", 0.1665], ["Ga", "1a", 0, 0, 0], ["Si", "1d", "1/3", "2/3", 0.5], ["N", "2i", "2/3", "1/3", 0.2543]], "relaxed_in": "r²SCAN", "starting_structure": "a calculated one from the Open Quantum Materials Database"}, "values": {"plasma_frequency_eV": 4.09, "rms_fermi_velocity_1e5_m_per_s": 4.17, "resistivity_times_mean_free_path_1e-16_ohm_m2": 13.4, "lowest_plasma_frequency_eV": 2.91, "highest_plasma_frequency_eV": 4.57, "resistivity_times_mean_free_path_along_best_axis_1e-16_ohm_m2": 11.7, "resistivity_times_mean_free_path_along_worst_axis_1e-16_ohm_m2": 18.9}, "ground_state": {"method": "r²SCAN", "program": "dft", "energy_above_hull_meV_per_atom": 45, "magnetic_order": "none"}, "notes_on_the_results": {"notes": ["The plasma frequency is 4.57 eV in the ab plane and 2.91 along c, with a root mean square of 4.09. On their own k-mesh, these sums have 0.46 states per eV and atom at the Fermi level.", "The resistivity times λ is 11.7 × 10⁻¹⁶ Ω m² in the ab plane and 18.9 along c, with a harmonic mean of 13.4."]}, "run_times": {"this_property": ["r²SCAN single point with band energies, 2 runs (8 atoms, 507 k-points): 14 s (bands at 156 k-points) and 17 s (bands at 90 k-points) on 4 vCPUs (AMD EPYC).", "r²SCAN single point with band energies, 3 runs (8 atoms, 507 k-points): from 9 s (bands at 384 k-points) to 13 s (bands at 320 k-points) on 16 vCPUs (AMD EPYC), summing to 33 s.", "BoltzTraP2, band interpolation and Boltzmann transport, 3 runs (8 atoms): from 6 s (7 bands, 90 irreducible k-points) to 7 s (7 bands, 384 irreducible k-points) on 4 vCPUs (AMD EPYC), summing to 19 s.", "Together these used 12 vCPU-minutes."]}}